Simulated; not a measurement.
{"formula": "MnVF6", "space_group": "P-1", "property": "electric field gradients and quadrupole couplings", "method": {"name": "r²SCAN+U (U = 1.7 eV on Mn and 1 eV on V)", "program": "dft", "known_error": "In our tests on 74 crystals, none a known magnet or with a U, 83 quadrupole couplings lay typically 10% from the measured ones, but small ones can be far off, and in four salts with nearly degenerate d orbitals Fe's Mössbauer splittings were mostly 1.6 to 3 times too large."}, "notes": ["The gradients are for atoms at rest. Vzz is the tensor's principal value of largest size. A coupling is the size of eQVzz/h, for the isotope's tabulated quadrupole moment Q (Stone, IAEA, INDC(NDS)-0833, 2021). A site's number counts its element's sites in the structure's order.", "The gradients are those of the magnetic state, whose order, uneven filling of the orbitals or slight distortion can give a site a gradient or an asymmetry that the structure's symmetry forbids. Where it makes a site's atoms differ, the largest is given. An NQR line leaves out the hyperfine field of that order, which would split it.", "The remaining notes are on the crystal's structure and ground state.", "The crystal's structure is within 0.1 Å of space group R-3.", "In our tests on five chlorides and bromides, the gap in r²SCAN with a U was up to 1.5 eV too narrow. We have tested no fluoride, whose gap may be several eV too narrow.", "r²SCAN+U can choose the wrong magnetic order, or give one to a crystal that really has none."], "caution": "The crystal's structure or ground state is in some doubt; see the notes after the results.", "values": {"sites": {"Mn": {"Vzz_1e21_V_per_m2": -1.59, "asymmetry": 0.38, "isotope": "55Mn", "quadrupole_coupling_size_MHz": 12.7, "highest_NQR_line_MHz": 3.71}, "V": {"Vzz_1e21_V_per_m2": 10.9, "asymmetry": 0.19, "Vzz_axis": "at 41° to its shortest bond (to F)", "isotope": "51V", "quadrupole_coupling_size_MHz": 13.7, "highest_NQR_line_MHz": 2.92}, "F1": {"Vzz_1e21_V_per_m2": 9.75, "asymmetry": 0.23}, "F2": {"Vzz_1e21_V_per_m2": 9.37, "asymmetry": 0.38}, "F3": {"Vzz_1e21_V_per_m2": 9.24, "asymmetry": 0.18}}}, "structure": {"cell": {"a": 5.118, "b": 5.134, "c": 5.472, "alpha": 62.54, "beta": 62.11, "gamma": 60.4}, "sites": [["Mn", "1a", 0, 0, 0], ["V", "1h", 0.5, 0.5, 0.5], ["F", "2i", 0.1451, 0.733, 0.7368], ["F", "2i", 0.2704, 0.6183, 0.2642], ["F", "2i", 0.3885, 0.1507, 0.7319]], "relaxed_in": "r²SCAN+U (U = 1.7 eV on Mn and 1 eV on V)", "starting_structure": "a calculated one from the Alexandria database"}, "ground_state": {"method": "r²SCAN+U", "program": "dft", "energy_above_hull_meV_per_atom": 0, "magnetic_order": "antiferromagnetic"}, "notes_on_the_results": {"notes": ["By Löwdin's projections, V's d orbitals hold 2.90 electrons, and dxy + dx²−y² − (dxz + dyz)/2 − dz² is +0.66, with z along the axis of Vzz. These counts move charge from anions to cations, so they compare only between sites with like neighbours, and to about 0.03 electron. A positive imbalance makes Vzz more positive, but uneven p orbitals, which aren't counted, often outweigh it.", "The remaining notes are on the crystal's structure and ground state.", "The electrons with a U may settle in several states, and this is the lowest that a search found in this cell."]}, "run_times": {"this_property": ["r²SCAN+U single point with electric field gradients (16 atoms, 192 k-points, spin-polarised): 47 s on 16 vCPUs (AMD EPYC).", "r²SCAN+U single point (16 atoms, 192 k-points, spin-polarised): 48 s on 16 vCPUs (AMD EPYC).", "Together these used 25 vCPU-minutes."]}}